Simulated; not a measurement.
{"formula": "La2RuAu3Al4", "space_group": "P-4m2", "property": "plasma frequency and Fermi velocity", "method": {"name": "r²SCAN", "program": "The DFT code and BoltzTraP2 26.3.1", "known_error": "In our tests on 28 metals, its plasma frequencies missed the measured ones by 13% in the median and were mostly too high, most of all in the magnets Fe and FeSn, at 1.7 and 2.6 times the measured."}, "notes": ["BoltzTraP2 interpolated the bands from 252 irreducible k-points. The sums over the Fermi surface are at 300 K, without spin–orbit coupling. The plasma frequency is Drude's, unscreened. All electrons are taken to have one mean free path λ, which isn't calculated. Correlations that make electrons heavier are left out."], "values": {"plasma_frequency_eV": 3.48, "rms_fermi_velocity_1e5_m_per_s": 4.44, "resistivity_times_mean_free_path_1e-16_ohm_m2": 19.8, "lowest_plasma_frequency_eV": 2.31, "highest_plasma_frequency_eV": 3.94, "resistivity_times_mean_free_path_along_best_axis_1e-16_ohm_m2": 15.6, "resistivity_times_mean_free_path_along_worst_axis_1e-16_ohm_m2": 44.2}, "structure": {"cell": {"a": 4.357, "c": 10.611}, "sites": [["La", "2g", 0, 0.5, 0.247], ["Ru", "1a", 0, 0, 0], ["Au", "1b", 0.5, 0.5, 0], ["Au", "2g", 0, 0.5, 0.6343], ["Al", "1c", 0.5, 0.5, 0.5], ["Al", "1d", 0, 0, 0.5], ["Al", "2g", 0, 0.5, 0.8776]], "relaxed_in": "r²SCAN", "starting_structure": "a calculated one from the Alexandria database"}, "ground_state": {"method": "r²SCAN", "program": "dft", "energy_above_hull_meV_per_atom": 65, "magnetic_order": "none"}, "notes_on_the_results": {"notes": ["The plasma frequency is 3.94 eV in the ab plane and 2.31 along c, with a root mean square of 3.48. On their own k-mesh, these sums have 0.47 states per eV and atom at the Fermi level.", "The resistivity times λ is 15.6 × 10⁻¹⁶ Ω m² in the ab plane and 44.2 along c, with a harmonic mean of 19.8."]}, "run_times": {"this_property": ["r²SCAN single point with band energies (10 atoms, 256 k-points, bands at 50 k-points): 22 s on 4 vCPUs (AMD EPYC).", "r²SCAN single point with band energies, 4 runs (10 atoms, 256 k-points): from 11 s (bands at 105 k-points) to 37 s (bands at 320 k-points) on 16 vCPUs (AMD EPYC), summing to 92 s.", "BoltzTraP2, band interpolation and Boltzmann transport, 3 runs (10 atoms): from 3 s (7 bands, 50 irreducible k-points) to 4 s (8 bands, 252 irreducible k-points) on 4 vCPUs, summing to 10 s.", "Together these used 27 vCPU-minutes."]}}